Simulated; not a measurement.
{"material": "amorphous SiO₂/largely crystalline HfO₂ with an oxide layer of 50% Dy and 50% W", "family": "dipole layers between amorphous silica and largely crystalline hafnia", "design": {"dopant": "Dy", "codopant": "W", "share": 50}, "added_cations_1e14_per_cm2": {"Dy": 3.63, "W": 3.63}, "method": "Learned potentials made this structure. NEP89 quenched the two films, and PET-MAD relaxed them, and then, with every mass set to 25 u, melted the middle of the stack at 5000 K, held it at 3200 K for 4.5 ps, cooled it to 1400 K in 9 ps and then to 100 K, and relaxed it. r²SCAN in our DFT code at 500 eV (PAW, Γ point, dipole correction) then relaxed it for up to 12 steps, towards 0.12 eV/Å. Atoms tagged 0 stayed where the potentials put them, and those tagged 2 moved as one body. The undoped stacks' and crystalline oxides' values were calculated beforehand in our DFT code, with the same PAW files. A threshold shift is the vacuum step of a blank, which is the same stack with a layer of HfO₂, less this stack's. The learned potential is poor for open 4f shells, so it melted Y in place of Dy, and only the DFT relaxation tells the two apart. There Dy is trivalent, with its 4f electrons held in the core, so their levels are left out of the gap.", "check_against_measurements": "This method missed its check: for six elements, differences between mean shifts were 0.32 V off, where 0.25 was allowed and predicting no change gives 0.44. That supports a large change's direction, and not its size. The other quantities are unchecked. Measured with Dy alone, in other stacks: about −0.25 V from a 1 nm cap, of which an unknown share reached the interface (Van Elshocht et al., Journal of Vacuum Science and Technology B 27, 209, 2009). No measured shift was compared for W.", "limits": "There is no silicon channel, gate metal or fixed charge, and the layer was put at the interface by hand. The potentials have no explicit long-range electrostatics. PET-MAD's energies favour large dipoles more than r²SCAN's do, so it probably exaggerates differences between layers. The slab's free faces can set its gap. The melt's height is fixed by an assumed volume for each oxide, which the added thickness mostly repeats.", "note": "This is one small glass. Its step scatters from glass to glass by 0.6 to 1.2 V, depending on the layer, so only the mean of many is a prediction. A state's shares are as our DFT code divides it among the atoms, and another division would give other shares.", "caution": "Some of these results are doubtful; see the notes after them.", "zero_of_the_shifts": "The blank only adds HfO₂ to HfO₂, which should shift nothing, yet its vacuum step lies 0.26 ± 0.05 V from that of the stack with no layer, for an unknown cause. So the zero of these shifts is unsure by about that much, and those from the blank were mostly more negative than the measured ones.", "threshold_shift_of_all_cells_V": {"mean": -0.297, "standard_error": 0.073, "cells": 128, "mean_from_the_stack_with_no_layer": -0.032}, "r2SCAN": {"vacuum_step_hafnia_less_silica_eV": -1.452, "slab_gap_eV": 2.664, "highest_filled_state_shares": {"O": 0.96, "Si": 0.0, "Hf": 0.03, "W": 0.0, "Dy": 0.0}, "lowest_empty_state_shares": {"O": 0.37, "Si": 0.02, "Hf": 0.01, "W": 0.6, "Dy": 0.0}, "threshold_shift_V": -0.325, "largest_force_left_eV_per_angstrom": 0.051, "dopants": {"Dy": {"effective_coordination_number": 5.78, "oxygen_bond_angstrom": 2.285, "share_of_its_oxygens_on_Si": 0.14, "share_of_its_oxygens_on_Hf": 0.68}, "W": {"effective_coordination_number": 4.6, "oxygen_bond_angstrom": 1.836, "share_of_its_oxygens_on_Si": 0.28, "share_of_its_oxygens_on_Hf": 0.44}}, "Si_O_Si_bridges": 43, "oxygens_on_one_Si": 10, "O_O_bonds": 0}, "structure_from_the_learned_potentials": {"cell_angstrom": [10.5, 10.5, 31.0], "elements": "O O Si O Si Si Si O O O O Si O O O O O O O Si O Si O Si O Si Si O O Si O Si O O O O O Si O O Si O Si Si O O Si O O O O Si Si O O O Si O Si O O O O O O O O Si O Si Si O O O O O Hf O O Hf Hf Hf O O Hf O O O O O Hf O O Hf Hf Hf Hf O O O O O Hf O Hf O O O Hf O O O O O O O Hf Hf Hf Hf Hf O Hf Hf O O O O O O Hf O O Hf O O O Hf O O Hf O O O W O Dy Dy Dy O O O O O O W W O O W O O O O O Dy O O O O", "tags": "10101110010010010110101010010010010000111011101000000100111001110110001011212111111121122221121212111121122121122222111111212111111121111221111111111111111111111111111111", "positions_angstrom": [[3.596, 1.486, 10.377], [4.858, 1.587, 7.959], [4.903, 6.723, 9.875], [4.294, 5.002, 7.037], [10.059, 1.312, 11.105], [2.626, 0.67, 11.385], [2.263, 8.235, 15.632], [9.667, 4.363, 6.442], [8.791, 8.791, 8.585], [3.108, 9.653, 11.155], [9.619, 6.216, 8.105], [8.195, 3.984, 7.062], [4.542, 5.583, 11.011], [8.882, 0.385, 5.49], [7.023, 5.058, 6.706], [9.884, 2.85, 10.591], [2.601, 3.229, 6.226], [5.022, 0.632, 14.704], [7.228, 3.107, 10.831], [2.325, 1.642, 6.326], [1.85, 6.992, 14.665], [7.65, 1.052, 6.336], [4.941, 3.326, 12.207], [9.894, 7.629, 8.841], [5.004, 9.242, 13.005], [5.708, 5.776, 7.294], [1.197, 8.036, 6.566], [0.611, 6.176, 12.469], [0.794, 8.129, 8.163], [0.125, 5.529, 7.011], [5.22, 7.975, 10.859], [8.999, 10.402, 8.591], [2.305, 1.253, 7.93], [7.122, 4.011, 19.011], [0.942, 1.291, 5.584], [7.701, 0.554, 7.888], [5.988, 5.991, 8.882], [3.509, 1.893, 8.836], [0.945, 1.433, 15.001], [9.373, 8.813, 15.258], [4.472, 4.848, 12.47], [0.524, 9.231, 5.713], [4.09, 8.6, 11.855], [5.88, 10.494, 13.513], [9.594, 1.124, 12.605], [8.339, 3.732, 8.659], [2.069, 6.436, 13.142], [3.242, 3.494, 8.846], [4.696, 9.592, 7.402], [5.389, 7.23, 6.632], [7.774, 2.646, 6.283], [4.857, 0.524, 6.701], [4.173, 8.086, 7.31], [8.928, 5.209, 11.027], [3.883, 7.493, 8.804], [3.593, 0.827, 5.718], [8.609, 3.784, 10.266], [7.338, 9.926, 13.973], [9.7, 6.527, 11.664], [1.544, 5.079, 7.671], [6.196, 0.616, 5.803], [6.198, 1.072, 12.327], [1.118, 0.895, 10.919], [10.16, 7.421, 10.402], [0.556, 6.672, 5.945], [9.181, 0.383, 10.102], [3.053, 7.499, 12.42], [10.387, 0.167, 6.07], [2.803, 8.039, 6.449], [2.924, 4.26, 7.441], [6.419, 2.652, 12.136], [10.269, 0.291, 7.681], [4.986, 2.732, 22.194], [8.376, 1.002, 22.736], [6.034, 4.512, 23.686], [8.97, 3.951, 15.78], [1.759, 6.259, 24.663], [4.955, 6.292, 22.282], [2.814, 1.065, 12.956], [1.4, 6.459, 20.864], [6.542, 10.112, 19.068], [5.031, 1.872, 16.342], [5.303, 1.131, 19.941], [2.909, 8.087, 20.787], [9.444, 1.01, 24.441], [9.835, 2.84, 20.613], [2.913, 0.939, 20.963], [6.032, 1.012, 23.693], [8.23, 2.76, 24.787], [3.089, 8.01, 24.624], [6.922, 6.265, 23.068], [7.989, 1.077, 19.163], [1.986, 2.38, 19.073], [1.759, 9.756, 24.666], [3.996, 8.014, 22.761], [6.922, 2.761, 23.068], [1.371, 2.564, 20.984], [8.228, 6.254, 24.783], [6.244, 7.659, 15.492], [8.408, 8.052, 22.69], [0.43, 0.854, 21.636], [3.707, 7.948, 16.409], [9.446, 4.51, 24.428], [7.923, 8.581, 18.76], [5.614, 3.114, 19.995], [3.085, 1.008, 24.614], [0.008, 2.752, 23.724], [7.468, 6.294, 21.043], [6.922, 9.762, 23.071], [8.492, 4.53, 22.64], [2.474, 6.222, 22.711], [8.228, 9.756, 24.794], [0.007, 6.258, 23.727], [0.006, 9.756, 23.736], [6.032, 8.012, 23.695], [0.719, 4.505, 25.5], [4.042, 4.54, 22.708], [4.019, 0.966, 22.775], [7.912, 7.964, 14.318], [8.567, 4.53, 20.421], [3.471, 0.906, 18.937], [7.324, 2.831, 21.144], [9.444, 8.01, 24.436], [8.806, 7.928, 20.647], [3.087, 4.512, 24.612], [0.314, 8.06, 21.494], [4.571, 9.562, 18.751], [2.494, 9.719, 22.821], [2.154, 6.481, 18.966], [6.32, 0.73, 17.331], [3.054, 8.237, 18.521], [4.955, 9.74, 22.25], [0.719, 1.01, 25.51], [9.033, 0.938, 20.824], [9.556, 4.113, 18.409], [5.157, 7.044, 18.366], [9.865, 6.186, 20.168], [1.758, 2.757, 24.661], [0.718, 8.005, 25.508], [7.435, 9.78, 21.04], [1.38, 9.709, 20.996], [4.48, 2.778, 18.157], [4.154, 4.374, 20.464], [2.515, 2.827, 22.753], [10.007, 4.968, 16.917], [6.65, 2.932, 15.776], [8.115, 2.344, 17.452], [2.807, 4.386, 18.506], [9.392, 0.43, 14.57], [1.515, 4.509, 20.679], [2.379, 9.595, 14.772], [9.302, 0.677, 16.72], [8.18, 5.854, 14.42], [1.402, 8.427, 16.997], [1.994, 9.883, 19.049], [7.04, 4.542, 14.731], [2.631, 1.038, 14.846], [2.987, 5.07, 13.09], [8.728, 7.454, 12.563], [5.173, 6.613, 16.672], [7.326, 3.29, 13.364], [6.512, 5.315, 16.378], [1.23, 4.666, 16.789], [3.249, 0.731, 16.741], [9.627, 6.676, 17.051], [9.753, 9.157, 17.524], [3.947, 5.327, 16.619], [3.457, 2.628, 15.109], [9.949, 9.742, 19.911], [5.579, 5.223, 13.729]]}, "structure_after_r2SCAN": {"cell_angstrom": [10.5, 10.5, 31.0], "elements": "O O Si O Si Si Si O O O O Si O O O O O O O Si O Si O Si O Si Si O O Si O Si O O O O O Si O O Si O Si Si O O Si O O O O Si Si O O O Si O Si O O O O O O O O Si O Si Si O O O O O Hf O O Hf Hf Hf O O Hf O O O O O Hf O O Hf Hf Hf Hf O O O O O Hf O Hf O O O Hf O O O O O O O Hf Hf Hf Hf Hf O Hf Hf O O O O O O Hf O O Hf O O O Hf O O Hf O O O W O Dy Dy Dy O O O O O O W W O O W O O O O O Dy O O O O", "tags": "10101110010010010110101010010010010000111011101000000100111001110110001011212111111121122221121212111121122121122222111111212111111121111221111111111111111111111111111111", "positions_angstrom": [[3.57, 1.429, 10.359], [4.858, 1.587, 7.959], [4.879, 6.686, 9.861], [4.294, 5.002, 7.037], [10.022, 1.303, 11.089], [2.553, 0.598, 11.302], [2.13, 8.125, 15.509], [9.667, 4.363, 6.442], [8.791, 8.791, 8.585], [3.018, 9.574, 11.076], [9.619, 6.216, 8.105], [8.195, 3.984, 7.062], [4.486, 5.518, 10.948], [8.882, 0.385, 5.49], [7.023, 5.058, 6.706], [9.848, 2.851, 10.613], [2.601, 3.229, 6.226], [4.897, 0.621, 14.577], [7.178, 3.028, 10.776], [2.325, 1.642, 6.326], [1.755, 6.861, 14.564], [7.65, 1.052, 6.336], [4.855, 3.234, 12.1], [9.894, 7.629, 8.841], [4.85, 9.17, 12.982], [5.708, 5.776, 7.294], [1.197, 8.036, 6.566], [0.504, 6.065, 12.41], [0.794, 8.129, 8.163], [0.125, 5.529, 7.011], [5.178, 7.91, 10.879], [8.999, 10.402, 8.591], [2.305, 1.253, 7.93], [6.873, 3.858, 18.873], [0.942, 1.291, 5.584], [7.701, 0.554, 7.888], [5.988, 5.991, 8.882], [3.509, 1.893, 8.836], [0.785, 1.273, 14.941], [9.218, 8.715, 15.199], [4.384, 4.749, 12.382], [0.524, 9.231, 5.713], [3.98, 8.52, 11.804], [5.757, 10.425, 13.422], [9.572, 1.089, 12.586], [8.339, 3.732, 8.659], [1.974, 6.317, 13.042], [3.242, 3.494, 8.846], [4.696, 9.592, 7.402], [5.389, 7.23, 6.632], [7.774, 2.646, 6.283], [4.857, 0.524, 6.701], [4.173, 8.086, 7.31], [8.809, 5.188, 11.002], [3.883, 7.493, 8.804], [3.593, 0.827, 5.718], [8.556, 3.75, 10.262], [7.2, 9.841, 13.901], [9.612, 6.483, 11.624], [1.544, 5.079, 7.671], [6.196, 0.616, 5.803], [6.105, 0.97, 12.214], [1.061, 0.866, 10.819], [10.129, 7.398, 10.4], [0.556, 6.672, 5.945], [9.124, 0.389, 10.099], [2.942, 7.399, 12.322], [10.387, 0.167, 6.07], [2.803, 8.039, 6.449], [2.924, 4.26, 7.441], [6.33, 2.554, 12.047], [10.269, 0.291, 7.681], [4.69, 2.587, 22.041], [8.064, 0.857, 22.593], [5.726, 4.366, 23.535], [8.776, 3.82, 15.633], [1.451, 6.113, 24.512], [4.654, 6.147, 22.133], [2.685, 0.981, 12.876], [1.124, 6.314, 20.71], [6.3, 9.968, 18.926], [4.858, 1.79, 16.244], [5.047, 0.989, 19.8], [2.631, 7.96, 20.648], [9.136, 0.864, 24.29], [9.568, 2.706, 20.458], [2.637, 0.792, 20.809], [5.724, 0.866, 23.543], [7.922, 2.614, 24.637], [2.781, 7.864, 24.474], [6.614, 6.119, 22.917], [7.738, 0.934, 19.044], [1.728, 2.236, 18.907], [1.451, 9.61, 24.516], [3.698, 7.873, 22.619], [6.615, 2.615, 22.918], [1.102, 2.426, 20.813], [7.92, 6.108, 24.632], [6.104, 7.562, 15.431], [8.101, 7.909, 22.542], [0.158, 0.729, 21.514], [3.558, 7.829, 16.303], [9.138, 4.364, 24.277], [7.71, 8.459, 18.611], [5.344, 2.976, 19.854], [2.777, 0.862, 24.463], [-0.3, 2.606, 23.574], [7.186, 6.149, 20.898], [6.615, 9.616, 22.92], [8.192, 4.382, 22.49], [2.172, 6.076, 22.559], [7.92, 9.61, 24.643], [-0.301, 6.112, 23.576], [-0.302, 9.61, 23.585], [5.724, 7.866, 23.544], [0.411, 4.359, 25.35], [3.744, 4.394, 22.568], [3.72, 0.82, 22.632], [7.766, 7.873, 14.254], [8.292, 4.396, 20.278], [3.217, 0.762, 18.793], [7.05, 2.684, 21.004], [9.136, 7.864, 24.286], [8.532, 7.789, 20.508], [2.779, 4.366, 24.462], [0.034, 7.92, 21.35], [4.324, 9.42, 18.629], [2.203, 9.579, 22.678], [1.917, 6.344, 18.83], [6.108, 0.612, 17.208], [2.814, 8.102, 18.4], [4.66, 9.595, 22.097], [0.411, 0.864, 25.359], [8.764, 0.813, 20.705], [9.321, 4.017, 18.269], [5.002, 6.913, 18.287], [9.594, 6.043, 20.04], [1.45, 2.611, 24.51], [0.41, 7.859, 25.357], [7.156, 9.626, 20.894], [1.104, 9.576, 20.854], [4.233, 2.653, 18.038], [3.873, 4.23, 20.317], [2.216, 2.685, 22.601], [9.794, 4.868, 16.781], [6.473, 2.842, 15.712], [7.921, 2.221, 17.362], [2.562, 4.251, 18.366], [9.242, 0.316, 14.508], [1.238, 4.368, 20.51], [2.254, 9.475, 14.64], [9.135, 0.572, 16.653], [8.042, 5.777, 14.339], [1.233, 8.303, 16.846], [1.72, 9.741, 18.897], [6.924, 4.438, 14.667], [2.475, 0.926, 14.751], [2.886, 4.953, 12.971], [8.636, 7.41, 12.516], [5.012, 6.505, 16.591], [7.197, 3.172, 13.31], [6.372, 5.214, 16.288], [1.012, 4.55, 16.65], [3.1, 0.575, 16.623], [9.423, 6.569, 16.952], [9.595, 9.069, 17.453], [3.795, 5.21, 16.53], [3.242, 2.532, 15.052], [9.698, 9.62, 19.797], [5.463, 5.125, 13.65]]}, "notes_on_the_results": {"known_limit": "Where our DFT code holds a lanthanide's 4f shell in the core, it uses pslibrary's PAW files with an added f projector. That projector was set by agreement with VASP, so a repeat in VASP isn't wholly independent. "}, "run_times": ["melt and quench of 2 cells with the learned potential PET-MAD, 64 runs (170 atoms): 2,054 to 5,430 s each on 4 vCPUs (AMD EPYC, Intel Xeon).", "r²SCAN relaxation in our DFT code, 128 runs (170 atoms): 115 to 960 s each on 16 vCPUs (AMD EPYC, Intel Xeon).", "HSE06 single point in our DFT code, 4 runs (170 atoms): 704 to 1,156 s each on 16 vCPUs (AMD EPYC, Intel Xeon)."]}